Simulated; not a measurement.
{"formula": "Sr4AlRuO8", "space_group": "Cmmm", "property": "lattice thermal conductivity", "of": {"temperature_K": 300}, "method": {"name": "the phonons' Boltzmann equation with three-phonon, four-phonon and isotope scattering but none by spins, and wave-like tunnelling between branches, on forces from r²SCAN", "program": "The DFT code, phono3py 4.13 and FourPhonon 1.3, with our own scripts for the force constants", "known_error": "In our test of r²SCAN near 300 K on 44 crystals that are bonded in three dimensions, it lay typically 13% above single crystals' measured values and 50% above polycrystals', and one in ten was off by a factor of 2. None of those was a metal or a magnet, or held hydrogen."}, "notes": ["The crystal is taken as perfectly ordered, and any mixing of its elements on one kind of site, as in a solid solution, would usually lower the conductivity, and greatly if their masses differ widely.", "The conductivity is a mean over directions, for the perfect lattice as it is at 0 K, whether or not that survives to this temperature.", "The force constants were fitted to the forces in 50 randomly displaced supercells, with Born charges found by perturbation theory with PBEsol+U, on the crystal as relaxed in that, with a U of 3.5 eV on Ru.", "The strongest bonds set the cubic forces' share, which says little of a loosely held atom.", "The carriers' medians are weighted by the heat that each mode carries, and that of the free path needn't be the product of the other two. These medians follow whichever modes still carry the heat, so more scattering can raise them.", "Branches are counted from the lowest at each wavevector.", "The phonons' mesh has 486 wavevectors, and a listed mode's share of the heat is that of all its equivalent wavevectors together. The modes nearest Γ also stand for the longer waves that the mesh misses, so their shares, and those of the lowest frequencies, depend on the mesh.", "Tunnelling between branches is in the conductivity, and is left out of the shares of the heat and of the medians.", "An element's sites are numbered in the order in which the structure lists them.", "The heat capacity and the diffusivity too are the vibrations' alone.", "Wavevectors q are in the reciprocal axes of the conventional cell. After ≡ comes the shortest equivalent one.", "The remaining notes are on the crystal's structure and ground state.", "r²SCAN can choose the wrong magnetic order, or give one to a crystal that really has none."], "caution": "The crystal's structure or ground state is in some doubt; see the notes after the results.", "structure": {"cell": {"a": 5.434, "b": 12.527, "c": 5.431}, "sites": [["Sr", "4i", 0, 0.3528, 0], ["Sr", "4j", 0, 0.1435, 0.5], ["Al", "2a", 0, 0, 0], ["Ru", "2c", 0.5, 0, 0.5], ["O", "4i", 0, 0.1541, 0], ["O", "4j", 0, 0.3408, 0.5], ["O", "8o", 0.2486, 0, 0.249]], "relaxed_in": "r²SCAN", "starting_structure": "a calculated one, made by putting other elements into a structure from the Materials Project or the Crystallography Open Database and relaxing it with the learned potential PET-OMat"}, "values": {"conductivity_W_per_m_K": 7.0, "conductivity_by_axis_W_per_m_K": {"a": 7.3, "b": 6.4, "c": 7.2}, "isotopically_pure_conductivity_W_per_m_K": 7.0, "conductivity_in_100_nm_grains_W_per_m_K": 4.7, "conductivity_by_axis_within_one_100_nm_grain_W_per_m_K": {"a": 5.1, "b": 4.0, "c": 5.0}, "frequency_below_which_heat_is_carried_in_100_nm_grains_cm-1": {"50%": 94, "90%": 364}, "percent_of_heat_by_the_lowest_three_branches_in_100_nm_grains": 61, "lattice_thermal_diffusivity_mm2_per_s": 2.8, "isochoric_heat_capacity_MJ_per_m3_K": 2.53, "heat_carriers": {"median_free_path_nm": 43, "median_speed_km_per_s": 3.5, "median_lifetime_ps": 12, "percent_of_heat_capacity_that_carries_half_the_heat": 0.75}, "frequency_below_which_heat_is_carried_cm-1": {"50%": 72, "90%": 245}, "percent_of_heat_by_frequency_cm-1": {"0 to 50": 30, "50 to 100": 38, "100 to 150": 13, "150 to 200": 6, "200 to 250": 4, "250 to 300": 2, "300 to 350": 1, "350 to 400": 2, "400 to 450": 1, "over 450": 4}, "percent_of_heat_by_branch": {"1": 25, "2": 23, "3": 25, "4": 1, "5": 1, "6": 1, "7 to 42": 23}, "modes_that_carry_the_most_heat": [{"branch": 3, "at": "q = (1/9, 1/3, 1/9)", "equivalent_wavevectors": 8, "frequency_cm-1": 84, "speed_km_per_s": 6.0, "lifetime_ps": 14, "percent_of_heat": 4.0}, {"branch": 3, "at": "q = (1/9, 1/3, 0)", "equivalent_wavevectors": 4, "frequency_cm-1": 72, "speed_km_per_s": 6.1, "lifetime_ps": 16, "percent_of_heat": 2.9}, {"branch": 3, "at": "q = (0, 1/3, 1/9)", "equivalent_wavevectors": 4, "frequency_cm-1": 72, "speed_km_per_s": 6.1, "lifetime_ps": 16, "percent_of_heat": 2.8}, {"branch": 3, "at": "q = (0, 0, 1/9)", "equivalent_wavevectors": 2, "frequency_cm-1": 45, "speed_km_per_s": 6.3, "lifetime_ps": 26, "percent_of_heat": 2.4}, {"branch": 3, "at": "q = (1/9, 0, 0)", "equivalent_wavevectors": 2, "frequency_cm-1": 45, "speed_km_per_s": 6.4, "lifetime_ps": 25, "percent_of_heat": 2.3}, {"branch": 2, "at": "q = (0, 1/3, 0)", "equivalent_wavevectors": 2, "frequency_cm-1": 31, "speed_km_per_s": 3.4, "lifetime_ps": 60, "percent_of_heat": 2.3}, {"branch": 1, "at": "q = (0, 1/3, 0)", "equivalent_wavevectors": 2, "frequency_cm-1": 31, "speed_km_per_s": 3.4, "lifetime_ps": 60, "percent_of_heat": 2.3}, {"branch": 1, "at": "q = (0, 0, 1/9)", "equivalent_wavevectors": 2, "frequency_cm-1": 25, "speed_km_per_s": 3.6, "lifetime_ps": 73, "percent_of_heat": 2.1}], "heat_capacity_weighted_anharmonic_linewidth_percent_of_frequency": 2.0, "cubic_forces_at_classical_thermal_displacements_percent_of_harmonic": 14, "four_phonon_percent_of_heat_carrying_phonons_scattering": 7, "tunnelling_percent_of_conductivity": 5}, "ground_state": {"method": "r²SCAN", "program": "dft", "energy_above_hull_meV_per_atom": 0, "magnetic_order": "antiferromagnetic"}, "notes_on_the_results": {"notes": ["The forces are those of the antiferromagnetic state that was calculated, at 0 K. Its spins then have less symmetry than the crystal, so the fit averages the force constants over their domains, and misses the harmonic forces by 1.0%. Heat that the spins carry is left out, and so is their scattering of phonons. That scattering would lower the lattice's part, above all where the spins are disordered. In our test at 300 K, MnF₂, MnO and MnTe, and NiO and Fe₂O₃ with a U, came out at 0.7 to 1.4 times their measured conductivities, but Cr₂O₃ at 3.4 times.", "The conductivity would be 8% higher without four-phonon scattering, and 1% lower in the relaxation-time approximation.", "Our own correction for the longest sound waves, which phono3py's mesh samples poorly, gives 15% of the conductivity.", "The grains' walls are taken to scatter every phonon. The conductivity in grains includes 0.38 W/(m K) of tunnelling, which was calculated again with the walls' scattering added to the modes' widths. The values by axis within one grain include tunnelling.", "Tunnelling isn't calculated again for the mean values without four-phonon scattering and with one isotope of each element, but is held at 0.38 W/(m K).", "By the fitted force constants, the lowest optical mode at Γ is 114 cm⁻¹, moving the atoms mostly along c, with 81% of its kinetic energy on Sr (80% on Sr2) and 19% on O; and the lowest mode of the waves that double the cell, at the zone-boundary point q = (1, 0, 0) ≡ (0, 1, 0), is 74 cm⁻¹, moving the atoms mostly along a, with 56% of its kinetic energy on Sr (32% on Sr2 and 24% on Sr1), 20% on Ru and 19% on O (12% on O3). A mode can be low because its atoms are heavy, so these shares needn't show which atom is held most loosely.", "A separate calculation of its harmonic spectrum, by frozen waves, found no imaginary mode at its own wavevectors.", "The remaining notes are on the crystal's structure and ground state.", "Without a U, the gap in r²SCAN of a compound with moments on an open d shell can be several times too narrow.", "The ground state leaves out spin–orbit coupling, which is strong on Ru, and can change or remove the moments, and with them the order and any gap."]}, "run_times": {"this_property": ["Drawing of randomly displaced supercells: 3 s on 4 vCPUs (Intel Xeon).", "r²SCAN single point, 54 runs (spin-polarised): from 26 s (84 atoms, 6 k-points) to 3.6 min (140 atoms, 18 k-points) on 16 vCPUs (AMD EPYC), summing to 55 min.", "PBEsol+U single point (28 atoms, 36 k-points, spin-polarised): 23 s on 4 vCPUs (AMD EPYC).", "PBEsol+U single point (28 atoms, 120 k-points, spin-polarised): 17 s on 16 vCPUs (AMD EPYC).", "PBEsol+U relaxation (28 atoms, 36 k-points, spin-polarised, 6 steps): 16 s on 16 vCPUs (AMD EPYC).", "PBEsol+U single point with band energies, 2 runs (28 atoms, 120 k-points, spin-polarised): 20 s (bands at 17 k-points) and 27 s (bands at 48 k-points) on 16 vCPUs (AMD EPYC).", "PBEsol+U DFPT permittivity and Born charges with their ground state (28 atoms, 60 k-points, further k-points of its own for the field's response, spin-polarised): 70 s on 16 vCPUs (AMD EPYC).", "phono3py and FourPhonon, phonon Boltzmann transport with three-phonon scattering and randomly sampled four-phonon processes, after a fit of force constants to given forces (14 atoms, 486 three-phonon q-points): 4.7 min on 16 vCPUs (Intel Xeon).", "Together these used 17 vCPU-hours."]}}